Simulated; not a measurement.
{"formula": "AgInGaSn", "space_group": "Pmm2", "property": "orbital make-up of the electronic states", "method": {"name": "r²SCAN, with Löwdin's projections of the states", "program": "our DFT code", "known_error": "In our tests on 61 crystals, our DFT code and VASP agreed within 0.05 eV on a centre and 1 point on a share nine times in ten, but another choice of orbitals often changes a share by 10 to 60% of itself, and typically moves a centre by 0.1 eV, or by 0.3 for an early metal's d and 0.7 for a metal's p."}, "notes": ["Our DFT code projects the states on free atoms' orbitals, made orthogonal by Löwdin's method, and our own script averages over energy, so counts and shares are approximate.", "A shell's centre is the mean energy of the middle 80% of its filled states, over all its element's atoms, and its marks are the means around their 10% and 90% points. Its count includes its share of the bonds, so a formally empty shell has one too.", "Energies are from the Fermi level, and states are counted down to −12 eV, or −17 for In 5s, In 5p, Ga 4s, Ga 4p, Sn 5s and Sn 5p. A shell may have gaps between its marks, so its centre is a mean and needn't be a level. Weight in a distant band can pull a mark far out, and the centre too.", "Densities of states are of both spins, and are converged to about 5%, except beside narrow peaks and in dips. Those at the Fermi level are averaged over about 0.1 eV, so beside a steep edge they take in its tail.", "The rest of the states lies in shells that aren't named, such as most elements' outer s, or in no orbital, as between the atoms. Most metals' empty p shells aren't projected on, so their neighbours' counts and shares take in part of that weight.", "These states are calculated without spin–orbit coupling, which would split In 5p and Sn 5p.", "The remaining notes are on the crystal's structure and ground state.", "r²SCAN puts grey tin, the reference for Sn, about 0.1 eV per atom too far below white tin, the metal (against the real difference in Mehl et al., arXiv:2010.07168). So a metal's formation energy can be about 0.1 eV too high for each Sn atom, as our fit to measured intermetallics also finds, with a wide scatter. That changes its energy above the hull only where elemental Sn is a competing phase."], "values": {"filled_shells": {"Ag 4d": {"electrons_per_atom": 9.7, "centre_eV": -5.37, "lower_mark_eV": -6.5, "upper_mark_eV": -4.3}, "In 5s": {"electrons_per_atom": 1.3, "centre_eV": -5.32, "lower_mark_eV": -8.7, "upper_mark_eV": -1.3}, "In 5p": {"electrons_per_atom": 2.0, "centre_eV": -3.63, "lower_mark_eV": -8.0, "upper_mark_eV": -0.6}, "Ga 4s": {"electrons_per_atom": 1.3, "centre_eV": -5.93, "lower_mark_eV": -9.3, "upper_mark_eV": -1.4}, "Ga 4p": {"electrons_per_atom": 2.1, "centre_eV": -3.66, "lower_mark_eV": -8.2, "upper_mark_eV": -0.6}, "Sn 5s": {"electrons_per_atom": 1.5, "centre_eV": -6.88, "lower_mark_eV": -10.1, "upper_mark_eV": -2.2}, "Sn 5p": {"electrons_per_atom": 2.4, "centre_eV": -3.25, "lower_mark_eV": -8.1, "upper_mark_eV": -0.6}}, "states_at_the_fermi_level_per_eV_per_atom": 0.34, "mean_states_per_eV_per_atom_in_ranges_from_the_fermi_level": {"−1.5 to 0 eV": 0.38, "−0.3 to 0 eV": 0.37, "0 to 0.3 eV": 0.34, "0 to 1.5 eV": 0.38}, "shares_at_the_fermi_level_percent": {"Sn 5p": 26, "Ga 4p": 22, "In 5p": 22, "Ga 4s": 8, "In 5s": 7, "Sn 5s": 5, "Ag 4d": 4, "the rest": 7}, "states_at_the_fermi_level_per_eV_per_atom_of_its_element": {"Ag 4d": 0.056, "In 5s": 0.095, "In 5p": 0.3, "Ga 4s": 0.11, "Ga 4p": 0.3, "Sn 5s": 0.07, "Sn 5p": 0.36}}, "structure": {"cell": {"a": 3.035, "b": 3.306, "c": 8.766}, "sites": [["Ag", "1a", 0, 0, 0], ["In", "1d", 0.5, 0.5, 0.2306], ["Ga", "1d", 0.5, 0.5, 0.8115], ["Sn", "1c", 0.5, 0, 0.5378]], "relaxed_in": "r²SCAN", "starting_structure": "a calculated one from the Alexandria database"}, "ground_state": {"method": "r²SCAN", "program": "our DFT code", "energy_above_hull_meV_per_atom": 95, "magnetic_order": "none"}, "notes_on_the_results": {"notes": ["Within 1.5 eV of the Fermi level the density of states, per eV and atom and averaged over about 0.1 eV, is highest (0.44) at −1.40 eV. Within 1.5 eV of the Fermi level it is lowest (0.34) at +0.10 eV.", "The remaining notes are on the crystal's structure and ground state.", "The crystal's relaxation began in space group P1 with 4 atoms in the primitive cell, and ended within 0.03 Å of the higher symmetry of space group Pmm2."]}, "run_times": {"this_property": ["Our DFT code, r²SCAN single point with density of states (4 atoms, 528 k-points, 3,520-point k-mesh for the density of states): 40 s on 16 vCPUs (AMD EPYC)."]}}